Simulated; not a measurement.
{"formula": "Th3Ni3Sn4", "space_group": "I-43d", "property": "Mössbauer parameters", "of": {"nucleus": "119Sn"}, "method": {"name": "r²SCAN", "program": "dft", "known_error": "In our tests its isomer shifts missed 27 measured ones by 0.12 mm/s on average, and its splittings were typically a quarter off, and too large for tin(II)."}, "notes": ["The parameters are for atoms at rest. Velocities are for the γ ray of 23.87 keV. The splitting has the sign of eQVzz, for the excited level's tabulated quadrupole moment Q of −132 mb (Stone, IAEA, INDC(NDS)-0833, 2021).", "The isomer shift is against CaSnO₃ or SnO₂, from the density at the nucleus by a straight line that is fitted to the measured shifts of 27 sites. How well it ranks similar crystals hasn't been tested.", "Spin–orbit coupling is left out, which can move the gradients at and beside Th and Sn. In our tests it moved some heavy elements' by next to nothing, and Bi's in Bi₂Se₃ by over half."], "values": {"sites": {"Sn": {"isomer_shift_mm_per_s": 1.87, "quadrupole_splitting_mm_per_s": -0.41, "Vzz_1e21_V_per_m2": 4.99, "asymmetry": 0, "Vzz_axis": "along ⟨111⟩"}}}, "structure": {"cell": {"a": 9.656}, "sites": [["Th", "12a", 0.375, 0, 0.25], ["Ni", "12b", 0.875, 0, 0.25], ["Sn", "16c", 0.0768, 0.0768, 0.0768]], "relaxed_in": "r²SCAN", "starting_structure": "a calculated one from the Materials Project"}, "ground_state": {"method": "r²SCAN", "program": "dft", "energy_above_hull_meV_per_atom": 20, "magnetic_order": "none"}, "notes_on_the_results": {"notes": ["By Löwdin's projections, Sn's valence shell holds 1.38 s and 2.89 p electrons, of which the p orbital along the axis of Vzz holds 0.94 electrons, and the two across it 0.98 each on average. These counts move charge from anions to cations, so they compare only between sites with like neighbours, and to about 0.03 electron. In our tests an imbalance of under 0.2 electron followed the gradient poorly. In a few test crystals an s electron was worth about +3.6 mm/s of shift, and a p electron −0.4."]}, "run_times": {"this_property": ["r²SCAN single point with electric field gradients (20 atoms, 8×8×8 k-mesh): 23 s on 16 vCPUs (AMD EPYC).", "r²SCAN single point with electric field gradients (20 atoms, 6×6×6 k-mesh): 31 s on 4 vCPUs (AMD EPYC).", "r²SCAN single point (20 atoms, 6×6×6 k-mesh): 54 s on 4 vCPUs (AMD EPYC).", "Together these used 12 vCPU-minutes."]}}